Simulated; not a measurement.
{"material": "amorphous Sm₀.₆Ga₀.₄O₁.₅ on 4H-SiC", "family": "amorphous insulators on GaN and silicon carbide", "design": {"channel": "4H-SiC", "host": "Sm", "guest": "Ga", "share": 0.4, "nitrogen": 0}, "what": "one cell of amorphous Sm₀.₆Ga₀.₄O₁.₅", "formula": "Ga17Sm25O63", "method": "Quenched from the melt with the learned potential PET-MAD, which also gave the vibrations, and relaxed with its cell in r²SCAN (our DFT code). The gap with vibrations is from one snapshot, so its difference from the gap at rest is noisy. A gap is at Γ. It passes over one filled level for every 20 anions, and up to as many empty ones that are spread over fewer than ten atoms. The optical permittivity is from r²SCAN in VASP.", "check_against_measurements": {"summary": "Barriers for holes were compared with 18 photoemission values from three groups, mostly of simple oxides on GaN. A change of insulator within one group's values was 0.63 eV off, against 1.03 eV for predicting no change, but among the metal oxides alone it was hardly better than predicting no change. Barriers for electrons failed the same check (1.6 eV off, no better than no change), and oxynitrides, the interface's own dipole and the other properties are unchecked.", "properties": {"barrier for holes": {"bar": "missed, with an error in a change of 0.63 eV, where 0.5 was allowed and predicting no change gives 1.03", "least_change_taken_as_resolved": "0.65 eV"}}, "failed": {"barrier for electrons": "an error in a change of 1.63 eV, against a bar of 0.50 and 1.60 for predicting no change"}}, "known_limit": "Against 12 measured cases on GaN and SiC, ten of this method's conduction edges were within about 0.8 eV, as often high as low. MgO's was about 3 eV too low, and that of an oxide of Al and Ti 1.5 eV too high. So a change in the barrier for electrons between insulators was no better than predicting none. Where our DFT code holds a lanthanide's 4f shell in the core, it uses pslibrary's PAW files with an added f projector. That projector was set by agreement with VASP, so a repeat in VASP isn't wholly independent.", "caveats": ["The learned potential treated Sm as Y. DFT has Sm with its 4f shell in the core, so the edges leave out any 4f levels.", "By our own rule, a cell is partly crystallised if its cations' strongest Bragg peak is over half a perfect crystal's. Glassy ones have 0.15 to 0.4 of it, and some lie between.", "The hybrid's gaps of these glasses can miss those of real films by about 2 eV either way. Silica's is 9.9 eV against a measured 8.9 (Afanas'ev and Stesmans, 2000), and MgO's barriers on GaN are 2.3 eV for holes and 0.1 for electrons, against a measured 1.2 and 2.8 (Supardan and colleagues, 2019)."], "quench_ps": 14.1, "partly_crystallised": false, "density_g_cm3": 6.226, "optical_permittivity_zz": 3.618, "gap_ev": {"r2scan": 3.459, "hse06": 4.488, "dielectric_dependent_pbe0": 5.465, "dielectric_dependent_pbe0_with_vibrations": 5.337}, "cations": {"Ga": {"anions_around": 4.176, "median_bond_angstrom": 1.872}, "Sm": {"anions_around": 6.36, "median_bond_angstrom": 2.361}}, "largest_force_left_ev_angstrom": 0.048, "structure_from_learned_potential": {"lattice_angstrom": [[11.469, 0.0, 0.0], [0.0, 11.469, 0.0], [0.0, 0.0, 11.469]], "sites_fractional": [["O", 0.8883, 0.8421, 0.4505], ["O", 0.0406, 0.3972, 0.9921], ["O", 0.686, 0.3572, 0.3543], ["O", 0.2167, 0.2511, 0.3695], ["O", 0.3843, 0.0414, 0.0842], ["O", 0.9258, 0.2898, 0.772], ["Sm", 0.2149, 0.5991, 0.6499], ["Sm", 0.3503, 0.4643, 0.1101], ["Sm", 0.6839, 0.1695, 0.2841], ["O", 0.4718, 0.5305, 0.7678], ["Sm", 0.527, 0.633, 0.9235], ["O", 0.1151, 0.6836, 0.98], ["O", 0.7327, 0.2493, 0.9356], ["Sm", 0.1242, 0.1001, 0.4563], ["Sm", 0.3202, 0.3394, 0.5116], ["O", 0.5566, 0.1984, 0.1372], ["Ga", 0.0425, 0.5454, 0.9332], ["Sm", 0.6352, 0.3627, 0.055], ["O", 0.0652, 0.5142, 0.7706], ["O", 0.7257, 0.0904, 0.7128], ["Ga", 0.4764, 0.6468, 0.5085], ["Ga", 0.5358, 0.4093, 0.3511], ["Sm", 0.5726, 0.0997, 0.5557], ["O", 0.5054, 0.9587, 0.6777], ["O", 0.8271, 0.1936, 0.1593], ["O", 0.3973, 0.1867, 0.6179], ["Ga", 0.7997, 0.7179, 0.8117], ["O", 0.0428, 0.6775, 0.6006], ["O", 0.6333, 0.7265, 0.8078], ["O", 0.8114, 0.8226, 0.6829], ["Ga", 0.9383, 0.0815, 0.176], ["O", 0.6109, 0.5993, 0.5718], ["O", 0.4293, 0.5129, 0.4242], ["O", 0.385, 0.6523, 0.2004], ["Sm", 0.2221, 0.1233, 0.0059], ["O", 0.4608, 0.277, 0.3924], ["Ga", 0.955, 0.5527, 0.6522], ["O", 0.5139, 0.163, 0.8633], ["O", 0.5303, 0.4637, 0.1987], ["Ga", 0.7795, 0.5781, 0.0259], ["O", 0.1013, 0.2654, 0.5756], ["O", 0.1716, 0.9785, 0.6091], ["O", 0.9865, 0.3556, 0.3353], ["Sm", 0.1139, 0.3281, 0.1984], ["Sm", 0.6508, 0.4894, 0.718], ["Ga", 0.0601, 0.3876, 0.4721], ["Ga", 0.5206, 0.0945, 0.0174], ["O", 0.2853, 0.2721, 0.1268], ["O", 0.6617, 0.304, 0.6724], ["O", 0.5183, 0.0577, 0.368], ["Sm", 0.8529, 0.2187, 0.6133], ["O", 0.6712, 0.9273, 0.4986], ["Ga", 0.1359, 0.9348, 0.2404], ["Sm", 0.9846, 0.8636, 0.6125], ["O", 0.9453, 0.0562, 0.5436], ["O", 0.6219, 0.9818, 0.9723], ["O", 0.5455, 0.8545, 0.2008], ["O", 0.8155, 0.5904, 0.7106], ["O", 0.2813, 0.5296, 0.931], ["O", 0.1625, 0.9387, 0.0772], ["O", 0.0538, 0.1698, 0.0957], ["O", 0.2946, 0.2688, 0.8576], ["Sm", 0.2498, 0.6257, 0.3356], ["Ga", 0.2602, 0.6909, 0.9163], ["O", 0.3882, 0.7612, 0.9786], ["O", 0.5439, 0.7602, 0.4105], ["O", 0.9071, 0.9453, 0.1013], ["O", 0.333, 0.7121, 0.5382], ["Sm", 0.7226, 0.8836, 0.0948], ["O", 0.0175, 0.0281, 0.3061], ["Ga", 0.3692, 0.4228, 0.8365], ["Sm", 0.5752, 0.6588, 0.2438], ["O", 0.1944, 0.4954, 0.2149], ["Sm", 0.8279, 0.4681, 0.323], ["O", 0.087, 0.1461, 0.8572], ["O", 0.7972, 0.463, 0.1326], ["O", 0.2631, 0.7435, 0.7667], ["Sm", 0.3377, 0.8809, 0.663], ["Sm", 0.118, 0.3208, 0.7646], ["O", 0.6715, 0.6892, 0.0764], ["O", 0.1821, 0.4928, 0.4791], ["Ga", 0.3792, 0.1564, 0.7723], ["O", 0.9202, 0.4414, 0.5407], ["Sm", 0.7321, 0.741, 0.5082], ["O", 0.7468, 0.1439, 0.4632], ["O", 0.6826, 0.5063, 0.9177], ["O", 0.7378, 0.9766, 0.2819], ["O", 0.902, 0.6353, 0.9405], ["O", 0.8111, 0.8416, 0.9191], ["Sm", 0.3534, 0.8464, 0.1427], ["Ga", 0.6609, 0.2085, 0.8029], ["Sm", 0.3733, 0.1562, 0.2656], ["Ga", 0.5888, 0.9146, 0.3498], ["O", 0.04, 0.9038, 0.8012], ["Ga", 0.1356, 0.0234, 0.7664], ["Sm", 0.9227, 0.2451, 0.959], ["O", 0.4739, 0.4158, 0.9698], ["O", 0.1911, 0.7882, 0.265], ["O", 0.254, 0.0165, 0.3182], ["Sm", 0.0026, 0.8442, 0.9742], ["Ga", 0.8198, 0.9894, 0.44], ["O", 0.2928, 0.023, 0.8143], ["Sm", 0.6651, 0.9225, 0.788], ["O", 0.7402, 0.6301, 0.3455], ["O", 0.2786, 0.4203, 0.6894]]}, "structure_after_r2scan": {"lattice_angstrom": [[11.792, -0.128, -0.139], [-0.128, 11.661, -0.107], [-0.139, -0.107, 11.549]], "sites_fractional": [["O", 0.8783, 0.8423, 0.4497], ["O", 0.0515, 0.3959, 0.9871], ["O", 0.6829, 0.3611, 0.3443], ["O", 0.2221, 0.2508, 0.3725], ["O", 0.3896, 0.0398, 0.0813], ["O", 0.9222, 0.2956, 0.7789], ["Sm", 0.2139, 0.5992, 0.6582], ["Sm", 0.3412, 0.4699, 0.1049], ["Sm", 0.6913, 0.1679, 0.278], ["O", 0.476, 0.517, 0.7534], ["Sm", 0.5269, 0.6338, 0.9111], ["O", 0.1278, 0.6803, 0.9818], ["O", 0.7289, 0.2549, 0.9344], ["Sm", 0.124, 0.1022, 0.4604], ["Sm", 0.3236, 0.3456, 0.5144], ["O", 0.5587, 0.1976, 0.1314], ["Ga", 0.0448, 0.5458, 0.9409], ["Sm", 0.6278, 0.3676, 0.0528], ["O", 0.0593, 0.5211, 0.7766], ["O", 0.7343, 0.0963, 0.7175], ["Ga", 0.4747, 0.6402, 0.5054], ["Ga", 0.5341, 0.4053, 0.3524], ["Sm", 0.5684, 0.1174, 0.5507], ["O", 0.5017, 0.972, 0.6732], ["O", 0.8382, 0.1848, 0.16], ["O", 0.3857, 0.1868, 0.6197], ["Ga", 0.7863, 0.7275, 0.7993], ["O", 0.0421, 0.6769, 0.6029], ["O", 0.6261, 0.7307, 0.7846], ["O", 0.8107, 0.8359, 0.6844], ["Ga", 0.9468, 0.0761, 0.1719], ["O", 0.6071, 0.5841, 0.5582], ["O", 0.4256, 0.5065, 0.4203], ["O", 0.3783, 0.6513, 0.2071], ["Sm", 0.2247, 0.1215, 0.0054], ["O", 0.4728, 0.2728, 0.4073], ["Ga", 0.9535, 0.5593, 0.66], ["O", 0.5172, 0.1581, 0.8608], ["O", 0.519, 0.4576, 0.2021], ["Ga", 0.7812, 0.5802, 0.0211], ["O", 0.0825, 0.2666, 0.5789], ["O", 0.167, 0.9782, 0.6109], ["O", 0.9839, 0.3524, 0.3463], ["Sm", 0.1154, 0.3211, 0.2113], ["Sm", 0.655, 0.4805, 0.7082], ["Ga", 0.0516, 0.3925, 0.4844], ["Ga", 0.5219, 0.0905, 0.0142], ["O", 0.286, 0.2732, 0.1295], ["O", 0.6464, 0.2917, 0.6667], ["O", 0.5221, 0.0543, 0.3612], ["Sm", 0.8635, 0.2188, 0.6108], ["O", 0.6683, 0.9306, 0.5015], ["Ga", 0.1415, 0.9369, 0.2408], ["Sm", 0.9851, 0.8634, 0.6102], ["O", 0.943, 0.0544, 0.5367], ["O", 0.6231, 0.9813, 0.9743], ["O", 0.5486, 0.8493, 0.2056], ["O", 0.8152, 0.6027, 0.7062], ["O", 0.2859, 0.5336, 0.9129], ["O", 0.1652, 0.9384, 0.0805], ["O", 0.0557, 0.1653, 0.0928], ["O", 0.3043, 0.2712, 0.8587], ["Sm", 0.2439, 0.6278, 0.3401], ["Ga", 0.2653, 0.6931, 0.9158], ["O", 0.3923, 0.7552, 0.9865], ["O", 0.5419, 0.7573, 0.4156], ["O", 0.9082, 0.9406, 0.1017], ["O", 0.3374, 0.7039, 0.5394], ["Sm", 0.7234, 0.8782, 0.0974], ["O", 0.0281, 0.029, 0.3006], ["Ga", 0.3722, 0.4223, 0.8299], ["Sm", 0.5735, 0.6537, 0.2442], ["O", 0.1863, 0.4956, 0.2131], ["Sm", 0.829, 0.4717, 0.3203], ["O", 0.0899, 0.1448, 0.8506], ["O", 0.7933, 0.4649, 0.1269], ["O", 0.2742, 0.7512, 0.7703], ["Sm", 0.3378, 0.8849, 0.6536], ["Sm", 0.1169, 0.3254, 0.7761], ["O", 0.6691, 0.6815, 0.0731], ["O", 0.176, 0.4906, 0.4833], ["Ga", 0.3797, 0.1577, 0.7737], ["O", 0.9171, 0.4455, 0.5507], ["Sm", 0.7256, 0.7402, 0.5141], ["O", 0.7465, 0.1449, 0.4632], ["O", 0.6869, 0.5132, 0.9068], ["O", 0.7383, 0.9731, 0.2871], ["O", 0.9149, 0.6321, 0.9636], ["O", 0.8076, 0.827, 0.9214], ["Sm", 0.3541, 0.8466, 0.1502], ["Ga", 0.661, 0.2081, 0.8013], ["Sm", 0.3789, 0.1569, 0.2668], ["Ga", 0.5904, 0.9137, 0.353], ["O", 0.0457, 0.902, 0.8058], ["Ga", 0.1391, 0.0201, 0.7688], ["Sm", 0.9194, 0.2477, 0.9636], ["O", 0.4738, 0.4309, 0.9652], ["O", 0.1896, 0.7923, 0.2697], ["O", 0.26, 0.0165, 0.3195], ["Sm", 0.0032, 0.8328, 0.9764], ["Ga", 0.813, 0.9879, 0.4436], ["O", 0.2936, 0.0266, 0.8137], ["Sm", 0.6583, 0.9325, 0.782], ["O", 0.7406, 0.6326, 0.3459], ["O", 0.272, 0.4188, 0.692]]}, "run_times": ["r²SCAN and HSE06 on the channel's crystal in our DFT code (8 atoms): 8 s on 16 vCPUs (Intel Xeon).", "melt, quench and vibrations of the glass with PET-MAD, 6 runs (105 atoms): 1,373 to 2,282 s each on 4 vCPUs (AMD EPYC).", "r²SCAN relaxation of the glass in our DFT code, 6 runs (105 atoms): 150 to 548 s each on 16 vCPUs (AMD EPYC, Intel Xeon).", "levels of the glass in our DFT code, once with HSE06 and twice with dielectric-dependent PBE0, 6 runs (105 atoms): 307 to 929 s each on 16 vCPUs (AMD EPYC, Intel Xeon).", "melt and quench of the insulator on the channel with PET-MAD, 10 runs (280 atoms): 977 to 1,417 s each on 16 vCPUs (AMD EPYC, Intel Xeon).", "r²SCAN relaxation of the stack in our DFT code, 10 runs (376 atoms): 235 to 572 s each on 16 vCPUs (AMD EPYC, Intel Xeon)."]}